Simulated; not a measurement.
{"formula": "FeCr2O4", "space_group": "Fd-3m", "property": "the elastic constants, and the bulk, shear and Young's moduli, in HSE06+D3", "method": {"name": "small strains in HSE06, starting from the crystal as relaxed in HSE06+D3", "program": "dft", "run_in": "HSE06+D3", "as_run": ["The DFT code strained the relaxed crystal in HSE06+D3. Its stresses aren't corrected for its coarse k-mesh, since we make no such correction for a magnetic insulator."], "in_general": "The crystal is relaxed in HSE06, with D3 dispersion if its ground state is in HSE06+D3 or has layers, chains or molecules, and strained slightly along each independent direction, in its magnetic order. Each cell's atoms are relaxed on a coarse k-mesh, and r²SCAN's change of stress on a fine one corrects for that, except in magnetic, correlated or nearly gapless insulators. The moduli are Hill's means at 0 K. The DFT code relaxes the crystal and each strained cell's atoms, and gives the stresses. Our own scripts combine them and fit the constants."}, "notes": ["The DFT code strained the relaxed crystal in HSE06+D3. Its stresses aren't corrected for its coarse k-mesh, since we make no such correction for a magnetic insulator."], "caution": "Some of these results are doubtful; see the notes after them.", "structure": {"origin_choice": 2, "cell": {"a": 8.312}, "sites": [["Fe", "8a", 0.125, 0.125, 0.125], ["Cr", "16d", 0.5, 0.5, 0.5], ["O", "32e", 0.2625, 0.2625, 0.2625]], "relaxed_in": "HSE06+D3", "starting_structure": "a measured one from the Crystallography Open Database"}, "values": {"bulk_modulus_in_HSE06+D3_in_GPa": 205, "shear_modulus_in_HSE06+D3_in_GPa": 69, "Young's_modulus_in_HSE06+D3_in_GPa": 185}, "notes_on_the_results": {"notes": ["Elastic constants in GPa (atoms relaxed under strains of about 1%, averaged over magnetic domains): C₁₁ = 266, C₁₂ = 175, C₄₄ = 90.5.", "A polycrystal, by Hill's mean: bulk modulus 205 GPa, shear modulus 68.6 GPa, Young's modulus 185 GPa, Poisson's ratio 0.35."], "on_the_method": {"caveats": ["D3's coefficients change steeply with this crystal's size, which may have given it a false cell, energy, modulus or magnetic order."]}}, "run_times": {"this_calculation": ["HSE06+D3 relaxation in a fixed cell for the elastic constants, 7 runs (28 atoms, 36 k-points, spin-polarised): from 10 min (5 steps) to 41 min (7 steps) on 32 vCPUs, summing to 3.2 h."]}}